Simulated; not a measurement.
{"formula": "CsKAu2Te2", "space_group": "P-3m1", "property": "band gap", "method": {"name": "HSE06, without phonons or spin–orbit coupling, but for the values that name the coupling", "program": "dft", "known_error": "In our tests on 27 semiconductors to which it gave under 1 eV, HSE06 missed the measured gap by 0.2 eV on average."}, "notes": ["The change that spin–orbit coupling makes to the gap is from HSE06 made self-consistent with it.", "In our tests on 16 gaps under 4 eV, HSE06 with the coupling was 0.2 eV narrower than measured on average, and it can be 1 eV narrower in an ionic crystal."], "caution": "Some of these results are doubtful; see the notes after them.", "values": {"band_gap_eV": 0.07, "gap_type": "direct", "valence_top_at": "Γ", "conduction_bottom_at": "Γ", "least_direct_gap_eV": 0.07, "band_gap_with_spin_orbit_eV": 0.0}, "structure": {"cell": {"a": 4.711, "c": 10.295}, "sites": [["Cs", "1a", 0, 0, 0], ["K", "1b", 0, 0, 0.5], ["Au", "2d", "1/3", "2/3", 0.2714], ["Te", "2d", "1/3", "2/3", 0.7301]], "relaxed_in": "r²SCAN+rVV10", "starting_structure": "a calculated one from the Alexandria database"}, "ground_state": {"method": "r²SCAN+rVV10", "program": "dft", "energy_above_hull_meV_per_atom": 12, "band_gap_eV": 0.0, "band_gap_with_spin_orbit_eV": 0.0, "magnetic_order": "none"}, "notes_on_the_results": {"notes": ["With the coupling, any gap is under 0.05 eV.", "The remaining notes are on the crystal's structure and ground state.", "The ground state's bands, in r²SCAN+rVV10, touch or overlap only slightly, and that functional can close a real gap."]}, "run_times": {"this_property": ["HSE06 single point with band energies, 3 runs (6 atoms, 72 k-points): from 26 s (bands at 2 k-points) to 45 s (bands at 3 k-points) on 16 vCPUs (Intel Xeon), summing to 98 s.", "HSE06+SOC single point with band energies, 2 runs (6 atoms, 72 k-points): 4.3 min (bands at 6 k-points) and 4.5 min (bands at 2 k-points) on 16 vCPUs (Intel Xeon).", "Together these used 2.8 vCPU-hours."]}}